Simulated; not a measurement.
{"fragment": "SiCl4", "formula": "SiCl4", "covered_by": "Cl*, 8 in the cell, or 6.9 a nm²", "face": "NiSi(111)", "about": "Part of a network of reactions for the thermal atomic layer deposition of NiSi on itself. The slab was cut from the crystal at rev-vdW-DF2's lattice (a = 5.156, b = 3.364, c = 5.600 Å), and is 8.2 Å thick, with its lowest 57% of atoms held and Ni and Si outermost. In rev-vdW-DF2 it had the lowest surface energy, by only 1 to 3%, of 39 endings of 9 low-index faces that aren't polar, each in its smallest cell, at chemical potentials midway between those of the film's equilibria with its two neighbouring solids. In rev-vdW-DF2's tests of this slab with Cl, CO and an adatom, a finer k-mesh than the energies' moved an energy of adsorption by up to 0.01 eV (0.8%), a wider cell (where the site was the same) by 0.009 eV (0.7%), and more held layers by 0.03 eV (2.3%), where the percentages are of those energies' mean size.", "method": "Plane-wave PAW DFT in our DFT code. rev-vdW-DF2 made the structures and vibrations, from starts that learned potentials proposed, and r²SCAN+rVV10, optB88-vdW and RPBE are single points on those structures. optB88-vdW is close kin to rev-vdW-DF2, so their agreement shows little. RPBE has no dispersion, so it binds large fragments too weakly, to the slab and to each other. A star marks what is adsorbed. Energies are electronic, with no zero-point energy unless they say so. PET-MAD ran with D3 dispersion. The slab is Ni42Si48, with its lowest 51 atoms held, in a cell of 1.16 nm² by 27.5 Å, with a dipole correction. Its k-mesh is 2×2 shifted for structures and 3×3 shifted for energies, which are extrapolated from a Gaussian smearing of 0.2 eV. Each energy had a search for lower electronic states. rev-vdW-DF2's also tested for a magnet, and the other methods have spin only where it found one. In a bond or a structure the slab's atoms are marked (s) and the layer's (l), and z is from the slab's highest atom under the layer alone. Atoms count as bonded within 1.22 times the sum of their covalent radii plus 0.1 Å, and hollows of different stacking aren't told apart. Wavenumbers are with the slab held still, so by the reduced mass the stretch of a bond to one of its atoms is too low, by up to about half where that atom is much the lighter. The layer is held still too, so the stretch of a heavy atom's bond to one of its light atoms can be several times too low. The layer's copies are spectators, and whatever the equation names is added to them. Every structure has that same count, which stay whole on the slab but are arranged anew, and its energy is taken against the layer alone, as its own search arranged it, which needn't be the lowest way. What is added can squeeze the spectators into the rest of a small cell, which can cost more than on a wide face at this coverage. Only a metal atom that is added, bare or in a complex, may bond to spectators, and not if one of its ligands is their like. Any other bond to one counts as another species, and so as another step. Whether such a layer would form, or last at a process's temperature, isn't tested here.", "the_layer_alone_in_rev-vdW-DF2": {"copies_by_their_bonds": {"Cl to 1 Si": 6, "Cl to 1 Ni and 1 Si": 2}}, "known_errors": ["Against 9 binding energies of H, O and small molecules on Ru, Rh and Ir, derived from measurements, the mean absolute error was 0.33 eV (29% of the mean size) in rev-vdW-DF2, 0.49 (43%) in r²SCAN+rVV10, 0.33 (29%) in optB88-vdW and 0.29 (25%) in RPBE. In rev-vdW-DF2, all of them were too strong. RPBE's error is mostly that of NH₃ and two alkanes, which it binds too weakly or not at all. In rev-vdW-DF2, 7 differences between them of over 0.2 eV (0.61 on average) were 25% off, and 100% had the right sign. So rev-vdW-DF2 missed our pass mark (0.2 eV and 25%, with differences under 50% off and 85% right in sign). Trends between faces are barely tested. No measured case had a halogen, a precursor or a large ligand, or was on Mo or a compound.", "That check is of clean faces. Among spectators only two values were checked, water's binding among O on Ru and CO's barrier to burning among O on Rh (with 0.44 of a layer, against the measured 0.5), and the mean absolute error was 0.18 eV (20% of the mean size) in rev-vdW-DF2, 0.33 (37%) in r²SCAN+rVV10, 0.18 (21%) in optB88-vdW and 0.27 (30%) in RPBE. These are too few for a pass.", "A lower arrangement may exist. A fragment that is no step's reactant has seldom had such a start.", "Of 161 random states and tops on covered faces, a search twice as long from another seed found one lower by over 0.1 eV for 29 (18%), by 1.12 eV at most, and only a higher one for 25. It found one for 1 of the 2 that had none.", "In 14 random cases with no spin in the narrower cells, VASP's r²SCAN+rVV10 gave the saddles' heights over their two ends within 0.008 eV of this program's on average (1.0% of their mean size), and 0.04 eV at worst."], "search": "The learned potential PET-MAD relaxed 56 starts, and then 32 changes to the lowest. The starts brought the free molecule down onto the layer or into a hole in it, or took its poses from the clean face, so a lower form may lie behind a barrier. Another learned potential relaxed the lowest again. DFT relaxed 5 of the proposed structures.", "reaction": "SiCl4(g) → SiCl4*", "its_energy_eV": {"covered": {"rev-vdW-DF2": -0.37, "r²SCAN+rVV10": -0.4, "optB88-vdW": -0.52, "RPBE": 0.26, "range": "0.78 eV, 201% of their mean size (0.15 eV without RPBE)", "signs": "differ, but only by RPBE's"}, "clean": {"rev-vdW-DF2": -0.41, "r²SCAN+rVV10": -0.44, "optB88-vdW": -0.52, "RPBE": 0.24}}, "rise_from_the_clean_face_eV": {"rev-vdW-DF2": 0.04, "r²SCAN+rVV10": 0.04, "optB88-vdW": 0.0, "RPBE": 0.02, "range": "0.04 eV, of values near zero (0.04 eV without RPBE)", "signs": "too near zero to tell"}, "in_rev-vdW-DF2": {"bonded": "it lies clear of the slab", "bonded_on_the_clean_face": "no bond to the slab", "bonds_to_the_slab_Å": "none, and the nearest contact is 3.83 Å", "own_bonds_Å": {"Cl1–Si2": 2.04, "Si2–Cl3": 2.04, "Si2–Cl4": 2.04, "Si2–Cl5": 2.04}, "bader_charge_e": -0.0, "bader_charges_e": {"Cl1": -0.71, "Si2": 2.87, "Cl3": -0.72, "Cl4": -0.72, "Cl5": -0.72}, "work_function_eV": {"the_layer_alone": 5.57, "with_it": 5.53}, "wavenumbers_cm-1": "13 16 20 27 31 45 139 141 206 207 209 396 583 586 591", "to_the_nearest_spectators_Å": ["Cl5–Cl(l) 3.51", "Cl4–Cl(l) 3.61", "Cl5–Cl(l) 3.66"], "structure_Å": "Cl1 0.00 0.00 5.35; Si2 1.85 -0.74 4.92; Cl3 2.57 -1.76 6.53; Cl4 3.11 0.78 4.46; Cl5 1.71 -2.01 3.33; Cl(l) 3.69 -4.49 1.83; Cl(l) 5.47 1.82 1.93; Cl(l) -1.62 -1.33 1.95"}, "run_times": ["a search for a fragment's layers with the learned potential PET-MAD (106 atoms): 2,197 s on 16 vCPUs (AMD EPYC).", "anneals by molecular dynamics, and relaxations with a learned potential, and not DFT (98 atoms): 112 s on one shared H100.", "relaxations with a learned potential, and not DFT, 2 runs (98 to 103 atoms): 1 s each on one shared H100.", "rev-vdW-DF2 relaxation of a slab in our DFT code, 9 runs (98 to 103 atoms): 70 to 387 s each on 16 vCPUs (AMD EPYC, Intel Xeon).", "rev-vdW-DF2 single point on a slab in our DFT code, with a search for lower electronic states, 4 runs (98 to 103 atoms): 77 to 723 s each on 16 vCPUs (AMD EPYC, Intel Xeon).", "a search for a fragment's poses with the learned potential PET-MAD (95 atoms): 1,027 s on 16 vCPUs (AMD EPYC).", "a search for a fragment's poses among spectators with the learned potential PET-MAD (103 atoms): 376 s on 16 vCPUs (AMD EPYC).", "r²SCAN+rVV10 single point on a slab in our DFT code, with a search for lower electronic states, 2 runs (98 to 103 atoms): 129 to 198 s each on 16 vCPUs (AMD EPYC).", "optB88-vdW single point on a slab in our DFT code, with a search for lower electronic states, 2 runs (98 to 103 atoms): 63 to 130 s each on 16 vCPUs (AMD EPYC, Intel Xeon).", "RPBE single point on a slab in our DFT code, with a search for lower electronic states, 2 runs (98 to 103 atoms): 40 to 84 s each on 16 vCPUs (AMD EPYC, Intel Xeon).", "rev-vdW-DF2 force constants of an adsorbate by finite differences in our DFT code (103 atoms): 569 s on 16 vCPUs (AMD EPYC)."]}